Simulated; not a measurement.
{"step": "HCN* → CH* + N*", "face": "Ru(10-11)", "about": "Part of a network of reactions for the thermal atomic layer deposition of Ru on itself. The slab was cut from the crystal at rev-vdW-DF2's lattice (a = 2.711, c = 4.276 Å), and is 6.5 Å thick, with its lowest 50% of atoms held. In rev-vdW-DF2 its surface energy is 10% above that of the lowest face that was tried, (0001). In rev-vdW-DF2's tests of this slab with Cl, CO and an adatom, a finer k-mesh than the energies' moved an energy of adsorption by up to 0.02 eV (1.0%), a wider cell (where the site was the same) by 0.008 eV (0.4%), and more held layers by 0.09 eV (4.8%), where the percentages are of those energies' mean size.", "method": "Plane-wave PAW DFT in our DFT code. rev-vdW-DF2 made the structures and vibrations, from starts that learned potentials proposed, and r²SCAN+rVV10, optB88-vdW and RPBE are single points on those structures. optB88-vdW is close kin to rev-vdW-DF2, so their agreement shows little, and RPBE has no dispersion, so it binds large fragments too weakly. A star marks what is adsorbed. Each fragment is alone in its cell on a clean face, where a film that grows is crowded and rough. Energies are electronic, with no zero-point energy unless they say so. The slab is Ru56, with its lowest 28 atoms held, in a cell of 0.93 nm² by 22.5 Å, with a dipole correction. Its k-mesh is 2×2 shifted for structures and 3×3 for energies, which are extrapolated from a Gaussian smearing of 0.2 eV. Each energy had a search for lower electronic states. rev-vdW-DF2's also tested for a magnet, and the other methods have spin only where it found one. Wavenumbers are with the slab held still, so by the reduced mass the stretch of a bond to one of its atoms is too low, by up to about half where that atom is much the lighter. Reactants and products are each at their lowest found, and apart, from runs that aren't among those timed here. Free molecules and solids were relaxed in rev-vdW-DF2 too, in cells and meshes of their own, and each method has one cutoff for them and the slab. Atoms count as bonded within 1.22 times the sum of their covalent radii plus 0.1 Å, and hollows of different stacking aren't told apart.", "search": "The learned potential PET-MAD began 18 scans and 40 guesses with the bonds half made, and refined the lowest, which it also tried at 24 other places. Another learned potential climbed from 32 copies of the lowest tops. DFT tried 4 of the lowest paths, and a lower one may exist. Moves between sites and conformers are taken to be faster than the step. One calculator jumped between all these structures, which is the likely cause of any warning on its trajectory's energy.", "known_errors": ["Against 15 barriers of small molecules on Ru, Rh, Ir and NiAl, derived from measurements (three are those of functionals that match molecular beams, one of them RPBE), the mean absolute error was 0.41 eV (46% of the mean size) in rev-vdW-DF2, 0.50 (55%) in r²SCAN+rVV10, 0.35 (39%) in optB88-vdW and 0.16 (18%) in RPBE. On average rev-vdW-DF2 put the 7 from the gas 0.56 eV (77%) too low, the 5 splittings on the surface 0.29 eV (31%) too low and the 3 recombinations 0.28 eV (22%) too high. In rev-vdW-DF2, 29 differences between them of over 0.2 eV (0.87 on average) were 58% off, and 86% had the right sign. So rev-vdW-DF2 missed our pass mark (0.2 eV and 25%, with differences under 50% off and 85% right in sign). RPBE met it. Trends between faces are barely tested. No measured case had a halogen, a precursor or a large ligand, or was on Mo or a silicide.", "A random 162 steps were searched again on PET-MAD alone, about three times as hard and from another seed. In rev-vdW-DF2 its top was over 0.1 eV lower (about 14% of a typical barrier) in 24, and that much higher in 11. Only 10 of the lower ones were converged saddles that lead to the products, and those were at most 0.5 eV lower.", "As a test of the program alone, VASP made r²SCAN+rVV10 single points on the same structures for 1099 steps of smaller fragments without spin. Its barriers differed from our DFT code's by a mean 0.004 eV (0.6% of their mean size), and by at most 0.03."], "outcome": "The top is a saddle that was converged on DFT's forces, with a negative curvature along its mode. DFT relaxations from its two sides gave the structures before and after it. Those could stop at 0.05 eV/Å, so either may be a shelf and no true minimum.", "top_above_the_reactants_eV": {"rev-vdW-DF2": 0.85, "r²SCAN+rVV10": 0.82, "optB88-vdW": 0.92, "RPBE": 0.87, "range": "0.10 eV, 12% of their mean size (0.10 eV without RPBE)"}, "top_above_the_free_molecule_eV": {"rev-vdW-DF2": -1.59, "r²SCAN+rVV10": -1.84, "optB88-vdW": -1.38, "RPBE": -0.73, "range": "1.11 eV, 80% of their mean size (0.46 eV without RPBE)", "signs": "agree"}, "reaction_energy_eV": {"rev-vdW-DF2": -1.16, "r²SCAN+rVV10": -1.3, "optB88-vdW": -1.06, "RPBE": -1.1, "range": "0.24 eV, 21% of their mean size (0.24 eV without RPBE)", "signs": "agree"}, "rates": {"about": "By transition-state theory, at kT/h over the highest in free energy of the top and the two sides, with no tunnelling, diffusion or count of equivalent paths. Where two fragments meet, a constant is per site, and is to be multiplied by both coverages. The adsorbate's atoms vibrate harmonically on a rigid slab, with imaginary modes and those under 50 cm⁻¹ raised to that, which understates the entropy of what is loosely bound.", "°C": [200, 300, 400], "forward": {"rev-vdW-DF2_zero_point_change_to_the_top_eV": -0.07, "rev-vdW-DF2_prefactor_over_the_top_at_300_°C_per_s": "1.1e+13", "log10_rate_constant_per_s": {"rev-vdW-DF2": [4.7, 6.2, 7.2], "r²SCAN+rVV10": [4.9, 6.4, 7.4], "optB88-vdW": [3.9, 5.6, 6.7], "RPBE": [4.4, 6.0, 7.1], "range": [1.0, 0.8, 0.7], "range_without_RPBE": [1.0, 0.8, 0.7]}}, "backward": {"rev-vdW-DF2_zero_point_change_to_the_top_eV": -0.01, "rev-vdW-DF2_prefactor_over_the_top_at_300_°C_per_s": "1.1e+13", "log10_rate_constant_per_s": {"rev-vdW-DF2": [-8.3, -4.5, -1.9], "r²SCAN+rVV10": [-9.5, -5.6, -2.8], "optB88-vdW": [-7.9, -4.3, -1.7], "RPBE": [-7.9, -4.2, -1.6], "range": [1.6, 1.4, 1.2], "range_without_RPBE": [1.6, 1.3, 1.1]}}, "from_the_gas": {"about": "Of an ideal gas that is trapped at every collision, and then either leaves or takes this step, on 15 sites a nm².", "collisions_per_site_and_s_at_10_Pa": [16000.0, 14000.0, 13000.0], "log10_chance_per_collision": {"rev-vdW-DF2": [0.0, 0.0, 0.0], "r²SCAN+rVV10": [0.0, 0.0, 0.0], "optB88-vdW": [0.0, 0.0, 0.0], "RPBE": [0.0, 0.0, 0.0], "range": [0.0, 0.0, 0.0], "range_without_RPBE": [0.0, 0.0, 0.0]}}}, "in_rev-vdW-DF2": {"apart": {"HCN*": "C to 2 Ru; N to 2 Ru", "CH*": "C to 4 Ru", "N*": "N to 4 Ru"}, "along_the_path": {"before": {"eV_against_the_top_on_the_structures_mesh": -0.78, "parting_C1–N3_Å": 1.36, "bonded": "C to 2 Ru; N to 2 Ru"}, "top": {"eV_against_the_top_on_the_structures_mesh": 0.0, "parting_C1–N3_Å": 1.8, "bonded": "C to 4 Ru; N to 3 Ru"}, "after": {"eV_against_the_top_on_the_structures_mesh": -0.77, "parting_C1–N3_Å": 2.47, "bonded": "C to 4 Ru; N to 3 Ru"}}, "at_the_top": {"bonds_to_the_slab_Å": {"C1–Ru(s)": [2.11, 2.12, 2.38, 2.39], "N3–Ru(s)": [1.95, 1.95, 2.05]}, "own_bonds_Å": {"C1–H2": 1.1, "C1–N3": 1.8}, "bader_charge_e": -1.12, "bader_charges_e": {"C1": -0.39, "H2": 0.1, "N3": -0.82}, "work_function_eV": {"clean": 5.2, "with_it": 5.06}, "d_band_centre_of_the_bonded_atoms_when_clean_eV": -1.38, "largest_move_of_a_slab_atom_Å": 0.14, "wavenumbers_cm-1": "477i 172 331 442 450 478 728 977 2961", "structure_Å": "C1 0.00 0.00 1.05; H2 -0.06 0.00 2.15; N3 1.80 0.01 1.00; Ru(s) 1.39 1.48 -0.21; Ru(s) 1.39 -1.46 -0.21; Ru(s) -1.27 1.37 0.05; Ru(s) -1.27 -1.35 0.05; Ru(s) 3.62 0.01 0.06"}}, "notes": ["No barrier was sought between the gas and its adsorbed state."], "run_times": ["a search for a fragment's poses with the learned potential PET-MAD (59 atoms): 127 s on 16 vCPUs (Intel Xeon).", "a search for a step's saddles with the learned potential PET-MAD (59 atoms): 799 s on 16 vCPUs (Intel Xeon).", "rev-vdW-DF2 search for a saddle and its ends in our DFT code, with the learned potential PET-MAD choosing the steps, 2 runs (59 atoms): 608 to 947 s each on 16 vCPUs (Intel Xeon).", "rev-vdW-DF2 relaxation of a slab in our DFT code (56 atoms): 27 s on 16 vCPUs (AMD EPYC).", "rev-vdW-DF2 single point on a slab in our DFT code, with a search for lower electronic states, 3 runs (56 to 59 atoms): 19 to 400 s each on 16 vCPUs (AMD EPYC, Intel Xeon).", "r²SCAN+rVV10 single point on a slab in our DFT code, with a search for lower electronic states, 2 runs (56 to 59 atoms): 134 to 403 s each on 16 vCPUs (AMD EPYC, Intel Xeon).", "optB88-vdW single point on a slab in our DFT code, with a search for lower electronic states, 2 runs (56 to 59 atoms): 45 to 91 s each on 16 vCPUs (AMD EPYC, Intel Xeon).", "RPBE single point on a slab in our DFT code, with a search for lower electronic states, 2 runs (56 to 59 atoms): 65 to 92 s each on 16 vCPUs (Intel Xeon).", "searches for saddles and their ends with a learned potential, and not DFT (59 atoms): 8 s on one shared H100.", "rev-vdW-DF2 force constants of an adsorbate by finite differences in our DFT code (59 atoms): 250 s on 16 vCPUs (Intel Xeon)."]}